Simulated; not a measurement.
{"formula": "Ba2LaNb5O15", "space_group": "P4/mbm", "property": "plasma frequency and Fermi velocity", "method": {"name": "r²SCAN", "program": "The DFT code and BoltzTraP2 26.3.1", "known_error": "In our tests on 28 metals, its plasma frequencies missed the measured ones by 13% in the median and were mostly too high, most of all in the magnets Fe and FeSn, at 1.7 and 2.6 times the measured."}, "notes": ["BoltzTraP2 interpolated the bands from 1584 irreducible k-points. The sums over the Fermi surface are at 300 K, without spin–orbit coupling. The plasma frequency is Drude's, unscreened. All electrons are taken to have one mean free path λ, which isn't calculated. Correlations that make electrons heavier are left out."], "structure": {"cell": {"a": 12.585, "c": 3.987}, "sites": [["Ba", "4g", 0.1666, 0.6666, 0], ["La", "2a", 0, 0, 0], ["Nb", "2c", 0, 0.5, 0.5], ["Nb", "8j", 0.0783, 0.2123, 0.5], ["O", "2d", 0, 0.5, 0], ["O", "4h", 0.2764, 0.7764, 0.5], ["O", "8i", 0.0781, 0.2014, 0], ["O", "8j", 0.0073, 0.6587, 0.5], ["O", "8j", 0.0627, 0.8677, 0.5]], "relaxed_in": "r²SCAN", "starting_structure": "a calculated one from the Materials Project"}, "values": {"plasma_frequency_eV": 2.62, "rms_fermi_velocity_1e5_m_per_s": 4.79, "resistivity_times_mean_free_path_1e-16_ohm_m2": 35.5, "lowest_plasma_frequency_eV": 1.51, "highest_plasma_frequency_eV": 4.0, "resistivity_times_mean_free_path_along_best_axis_1e-16_ohm_m2": 16.1, "resistivity_times_mean_free_path_along_worst_axis_1e-16_ohm_m2": 88.2}, "ground_state": {"method": "r²SCAN", "program": "dft", "energy_above_hull_meV_per_atom": 5, "magnetic_order": "none"}, "notes_on_the_results": {"notes": ["The plasma frequency is 1.51 eV in the ab plane and 4.00 along c, with a root mean square of 2.62. On their own k-mesh, these sums have 0.16 states per eV and atom at the Fermi level.", "The resistivity times λ is 88.2 × 10⁻¹⁶ Ω m² in the ab plane and 16.1 along c, with a harmonic mean of 35.5.", "The remaining notes are on the crystal's structure and ground state.", "The ground state's Fermi level lies about 0.7 eV above a gap of about 2.6 eV, with 4 electrons between them for every 46 atoms."]}, "run_times": {"this_property": ["r²SCAN single point with band energies, 12 runs (46 atoms, 80 k-points): from 19 s (bands at 50 k-points) to 7.3 min (bands at 792 k-points) on 16 vCPUs, summing to 30 min.", "BoltzTraP2, band interpolation and Boltzmann transport, 6 runs (46 atoms, 12 bands): from 3 s (24 irreducible k-points) to 18 s (1,584 irreducible k-points) on 4 vCPUs (AMD EPYC), summing to 35 s.", "Together these used 7.9 vCPU-hours."]}}